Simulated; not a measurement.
{"material": "amorphous Al₀.₈In₀.₂O₁.₅ on 4H-SiC", "family": "amorphous insulators on GaN and silicon carbide", "design": {"channel": "4H-SiC", "host": "Al", "guest": "In", "share": 0.2, "nitrogen": 0}, "what": "one periodic stack of amorphous Al₀.₈In₀.₂O₁.₅ and 4H-SiC(0001), with two interfaces", "formula": "Al37In9C120H24O81Si120", "method": "Quenched from the melt with the learned potential PET-MAD, and partly relaxed in r²SCAN with the channel's inner planes held. The barriers use this stack's line-up, HSE06 edges for the channel, and dielectric-dependent PBE0 edges for the vibrating glass. The channel is two mirrored halves, whose backs are capped with hydrogen and face each other across a gap.", "check_against_measurements": {"summary": "Barriers for holes were compared with 18 photoemission values from three groups, mostly of simple oxides on GaN. A change of insulator within one group's values was 0.63 eV off, against 1.03 eV for predicting no change, but among the metal oxides alone it was hardly better than predicting no change. Barriers for electrons failed the same check (1.6 eV off, no better than no change), and oxynitrides, the interface's own dipole and the other properties are unchecked.", "properties": {"barrier for holes": {"bar": "missed, with an error in a change of 0.63 eV, where 0.5 was allowed and predicting no change gives 1.03", "least_change_taken_as_resolved": "0.65 eV"}}, "failed": {"barrier for electrons": "an error in a change of 1.63 eV, against a bar of 0.50 and 1.60 for predicting no change"}}, "known_limit": "Against 12 measured cases on GaN and SiC, ten of this method's conduction edges were within about 0.8 eV, as often high as low. MgO's was about 3 eV too low, and that of an oxide of Al and Ti 1.5 eV too high. So a change in the barrier for electrons between insulators was no better than predicting none.", "caveats": ["By our own rule, a cell is partly crystallised if its cations' strongest Bragg peak is over half a perfect crystal's. Glassy ones have 0.15 to 0.4 of it, and some lie between.", "The hybrid's gaps of these glasses can miss those of real films by about 2 eV either way. Silica's is 9.9 eV against a measured 8.9 (Afanas'ev and Stesmans, 2000), and MgO's barriers on GaN are 2.3 eV for holes and 0.1 for electrons, against a measured 1.2 and 2.8 (Supardan and colleagues, 2019)."], "against_photoemission": "This very pair wasn't compared. In the check's Al₂O₃ on 4H-SiC, the insulator's conduction edge over the channel's valence edge is 0.82 eV below one group's measured value, and the barrier for holes is 0.71 eV above one group's measured value. This design may miss by another amount.", "quench_ps": 13.8, "partly_crystallised": false, "strongest_bragg_peak_of_the_cations": 0.198, "barriers_ev": {"electrons": -0.765, "holes": 3.203}, "r2scan_gap_at_one_k_point_ev": 1.424, "largest_force_left_ev_angstrom": 0.044, "structure_from_learned_potential": {"lattice_angstrom": [[9.228, 5.328, 0.0], [-9.228, 5.328, 0.0], [0.0, 0.0, 45.674]], "sites_fractional": [["Si", 0.0031, 0.5021, 0.6006], ["Si", 0.1701, 0.8349, 0.5992], ["Si", 0.9997, 0.0027, 0.5991], ["Si", 0.17, 0.3331, 0.5976], ["Si", 0.3358, 0.666, 0.5995], ["Si", 0.3301, 0.166, 0.6], ["Si", 0.5008, 0.5009, 0.6007], ["Si", 0.6649, 0.834, 0.6003], ["Si", 0.5026, 0.0024, 0.6005], ["Si", 0.6644, 0.3316, 0.6004], ["Si", 0.8385, 0.6688, 0.6017], ["Si", 0.834, 0.1702, 0.6005], ["C", 0.1685, 0.6665, 0.5861], ["C", 0.3359, 0.002, 0.5862], ["C", 0.1651, 0.1653, 0.5847], ["C", 0.3366, 0.5006, 0.5854], ["C", 0.5005, 0.8344, 0.5863], ["C", 0.4999, 0.3347, 0.587], ["C", 0.6699, 0.6679, 0.5874], ["C", 0.8316, 0.0008, 0.5868], ["C", 0.668, 0.169, 0.5856], ["C", 0.8341, 0.5007, 0.5876], ["C", 0.0006, 0.8346, 0.5866], ["C", 0.002, 0.3355, 0.5865], ["Si", 0.167, 0.6664, 0.5449], ["Si", 0.334, 0.0005, 0.5451], ["Si", 0.1663, 0.166, 0.5442], ["Si", 0.3343, 0.5002, 0.5445], ["Si", 0.5001, 0.8337, 0.545], ["Si", 0.4999, 0.3336, 0.5453], ["Si", 0.6674, 0.6668, 0.5454], ["Si", 0.8325, 0.0001, 0.5451], ["Si", 0.6667, 0.1671, 0.5449], ["Si", 0.8334, 0.5002, 0.5455], ["Si", 0.9997, 0.8333, 0.5451], ["Si", 0.9999, 0.3338, 0.545], ["C", 0.1667, 0.5, 0.5312], ["C", 0.3333, 0.8333, 0.5312], ["C", 0.1667, 1.0, 0.5312], ["C", 0.3333, 0.3333, 0.5312], ["C", 0.5, 0.6667, 0.5312], ["C", 0.5, 0.1667, 0.5312], ["C", 0.6667, 0.5, 0.5312], ["C", 0.8333, 0.8333, 0.5312], ["C", 0.6667, 1.0, 0.5312], ["C", 0.8333, 0.3333, 0.5312], ["C", 0.0, 0.6667, 0.5312], ["C", 0.0, 0.1667, 0.5312], ["Si", 0.1667, 0.5, 0.4897], ["Si", 0.3333, 0.8333, 0.4897], ["Si", 0.1667, 1.0, 0.4897], ["Si", 0.3333, 0.3333, 0.4897], ["Si", 0.5, 0.6667, 0.4897], ["Si", 0.5, 0.1667, 0.4897], ["Si", 0.6667, 0.5, 0.4897], ["Si", 0.8333, 0.8333, 0.4897], ["Si", 0.6667, 1.0, 0.4897], ["Si", 0.8333, 0.3333, 0.4897], ["Si", 0.0, 0.6667, 0.4897], ["Si", 0.0, 0.1667, 0.4897], ["C", 0.1667, 0.6667, 0.4759], ["C", 0.3333, 0.0, 0.4759], ["C", 0.1667, 0.1667, 0.4759], ["C", 0.3333, 0.5, 0.4759], ["C", 0.5, 0.8333, 0.4759], ["C", 0.5, 0.3333, 0.4759], ["C", 0.6667, 0.6667, 0.4759], ["C", 0.8333, 0.0, 0.4759], ["C", 0.6667, 0.1667, 0.4759], ["C", 0.8333, 0.5, 0.4759], ["C", 0.0, 0.8333, 0.4759], ["C", 0.0, 0.3333, 0.4759], ["Si", 0.1667, 0.6667, 0.4346], ["Si", 0.3333, 0.0, 0.4346], ["Si", 0.1667, 0.1667, 0.4346], ["Si", 0.3333, 0.5, 0.4346], ["Si", 0.5, 0.8333, 0.4346], ["Si", 0.5, 0.3333, 0.4346], ["Si", 0.6667, 0.6667, 0.4346], ["Si", 0.8333, 0.0, 0.4346], ["Si", 0.6667, 0.1667, 0.4346], ["Si", 0.8333, 0.5, 0.4346], ["Si", 0.0, 0.8333, 0.4346], ["Si", 0.0, 0.3333, 0.4346], ["C", 1.0, 0.5, 0.421], ["C", 0.1667, 0.8333, 0.421], ["C", 0.0, 0.0, 0.421], ["C", 0.1667, 0.3333, 0.421], ["C", 0.3333, 0.6667, 0.421], ["C", 0.3333, 0.1667, 0.421], ["C", 0.5, 0.5, 0.421], ["C", 0.6667, 0.8333, 0.421], ["C", 0.5, 1.0, 0.421], ["C", 0.6667, 0.3333, 0.421], ["C", 0.8333, 0.6667, 0.421], ["C", 0.8333, 0.1667, 0.421], ["Si", 1.0, 0.5, 0.3795], ["Si", 0.1667, 0.8333, 0.3795], ["Si", 0.0, 0.0, 0.3795], ["Si", 0.1667, 0.3333, 0.3795], ["Si", 0.3333, 0.6667, 0.3795], ["Si", 0.3333, 0.1667, 0.3795], ["Si", 0.5, 0.5, 0.3795], ["Si", 0.6667, 0.8333, 0.3795], ["Si", 0.5, 1.0, 0.3795], ["Si", 0.6667, 0.3333, 0.3795], ["Si", 0.8333, 0.6667, 0.3795], ["Si", 0.8333, 0.1667, 0.3795], ["C", 0.1667, 0.6667, 0.3657], ["C", 0.3333, 0.0, 0.3657], ["C", 0.1667, 0.1667, 0.3657], ["C", 0.3333, 0.5, 0.3657], ["C", 0.5, 0.8333, 0.3657], ["C", 0.5, 0.3333, 0.3657], ["C", 0.6667, 0.6667, 0.3657], ["C", 0.8333, 0.0, 0.3657], ["C", 0.6667, 0.1667, 0.3657], ["C", 0.8333, 0.5, 0.3657], ["C", 0.0, 0.8333, 0.3657], ["C", 0.0, 0.3333, 0.3657], ["H", 0.1667, 0.6667, 0.3423], ["H", 0.3333, 0.0, 0.3423], ["H", 0.1667, 0.1667, 0.3423], ["H", 0.3333, 0.5, 0.3423], ["H", 0.5, 0.8333, 0.3423], ["H", 0.5, 0.3333, 0.3423], ["H", 0.6667, 0.6667, 0.3423], ["H", 0.8333, 0.0, 0.3423], ["H", 0.6667, 0.1667, 0.3423], ["H", 0.8333, 0.5, 0.3423], ["H", 0.0, 0.8333, 0.3423], ["H", 0.0, 0.3333, 0.3423], ["Si", 0.0006, 0.5003, 0.0003], ["Si", 0.1627, 0.8404, 0.9978], ["Si", 0.9947, 0.0018, 0.0016], ["Si", 0.1621, 0.3313, 0.0], ["Si", 0.3239, 0.6614, 0.9972], ["Si", 0.3383, 0.1764, 0.9981], ["Si", 0.4993, 0.5063, 0.0014], ["Si", 0.6618, 0.8355, 0.9982], ["Si", 0.4975, 0.0061, 0.9975], ["Si", 0.6674, 0.3411, 0.0011], ["Si", 0.834, 0.6712, 0.0007], ["Si", 0.8307, 0.169, 0.0028], ["C", 0.1639, 0.6713, 0.0122], ["C", 0.3316, 0.005, 0.0121], ["C", 0.1662, 0.1679, 0.013], ["C", 0.3279, 0.4996, 0.0136], ["C", 0.4935, 0.8335, 0.0112], ["C", 0.5012, 0.3388, 0.0144], ["C", 0.6675, 0.6728, 0.0138], ["C", 0.8281, 0.001, 0.0144], ["C", 0.6642, 0.1706, 0.0138], ["C", 0.8357, 0.5045, 0.014], ["C", 0.9982, 0.8373, 0.0143], ["C", 0.9993, 0.3348, 0.0151], ["Si", 0.1666, 0.668, 0.0542], ["Si", 0.333, 0.0008, 0.054], ["Si", 0.1673, 0.1671, 0.0548], ["Si", 0.332, 0.5, 0.0549], ["Si", 0.4982, 0.833, 0.0537], ["Si", 0.5, 0.3337, 0.0553], ["Si", 0.667, 0.6682, 0.055], ["Si", 0.832, 0.9995, 0.0555], ["Si", 0.6656, 0.1669, 0.0552], ["Si", 0.834, 0.5009, 0.0553], ["Si", 0.0001, 0.834, 0.0553], ["Si", 0.0005, 0.3339, 0.0558], ["C", 0.1667, 0.5, 0.0688], ["C", 0.3333, 0.8333, 0.0688], ["C", 0.1667, 1.0, 0.0688], ["C", 0.3333, 0.3333, 0.0688], ["C", 0.5, 0.6667, 0.0688], ["C", 0.5, 0.1667, 0.0688], ["C", 0.6667, 0.5, 0.0688], ["C", 0.8333, 0.8333, 0.0688], ["C", 0.6667, 1.0, 0.0688], ["C", 0.8333, 0.3333, 0.0688], ["C", 0.0, 0.6667, 0.0688], ["C", 0.0, 0.1667, 0.0688], ["Si", 0.1667, 0.5, 0.1103], ["Si", 0.3333, 0.8333, 0.1103], ["Si", 0.1667, 1.0, 0.1103], ["Si", 0.3333, 0.3333, 0.1103], ["Si", 0.5, 0.6667, 0.1103], ["Si", 0.5, 0.1667, 0.1103], ["Si", 0.6667, 0.5, 0.1103], ["Si", 0.8333, 0.8333, 0.1103], ["Si", 0.6667, 1.0, 0.1103], ["Si", 0.8333, 0.3333, 0.1103], ["Si", 0.0, 0.6667, 0.1103], ["Si", 0.0, 0.1667, 0.1103], ["C", 0.1667, 0.6667, 0.1241], ["C", 0.3333, 0.0, 0.1241], ["C", 0.1667, 0.1667, 0.1241], ["C", 0.3333, 0.5, 0.1241], ["C", 0.5, 0.8333, 0.1241], ["C", 0.5, 0.3333, 0.1241], ["C", 0.6667, 0.6667, 0.1241], ["C", 0.8333, 0.0, 0.1241], ["C", 0.6667, 0.1667, 0.1241], ["C", 0.8333, 0.5, 0.1241], ["C", 0.0, 0.8333, 0.1241], ["C", 0.0, 0.3333, 0.1241], ["Si", 0.1667, 0.6667, 0.1654], ["Si", 0.3333, 0.0, 0.1654], ["Si", 0.1667, 0.1667, 0.1654], ["Si", 0.3333, 0.5, 0.1654], ["Si", 0.5, 0.8333, 0.1654], ["Si", 0.5, 0.3333, 0.1654], ["Si", 0.6667, 0.6667, 0.1654], ["Si", 0.8333, 0.0, 0.1654], ["Si", 0.6667, 0.1667, 0.1654], ["Si", 0.8333, 0.5, 0.1654], ["Si", 0.0, 0.8333, 0.1654], ["Si", 0.0, 0.3333, 0.1654], ["C", 1.0, 0.5, 0.179], ["C", 0.1667, 0.8333, 0.179], ["C", 0.0, 0.0, 0.179], ["C", 0.1667, 0.3333, 0.179], ["C", 0.3333, 0.6667, 0.179], ["C", 0.3333, 0.1667, 0.179], ["C", 0.5, 0.5, 0.179], ["C", 0.6667, 0.8333, 0.179], ["C", 0.5, 1.0, 0.179], ["C", 0.6667, 0.3333, 0.179], ["C", 0.8333, 0.6667, 0.179], ["C", 0.8333, 0.1667, 0.179], ["Si", 1.0, 0.5, 0.2205], ["Si", 0.1667, 0.8333, 0.2205], ["Si", 0.0, 0.0, 0.2205], ["Si", 0.1667, 0.3333, 0.2205], ["Si", 0.3333, 0.6667, 0.2205], ["Si", 0.3333, 0.1667, 0.2205], ["Si", 0.5, 0.5, 0.2205], ["Si", 0.6667, 0.8333, 0.2205], ["Si", 0.5, 1.0, 0.2205], ["Si", 0.6667, 0.3333, 0.2205], ["Si", 0.8333, 0.6667, 0.2205], ["Si", 0.8333, 0.1667, 0.2205], ["C", 0.1667, 0.6667, 0.2343], ["C", 0.3333, 0.0, 0.2343], ["C", 0.1667, 0.1667, 0.2343], ["C", 0.3333, 0.5, 0.2343], ["C", 0.5, 0.8333, 0.2343], ["C", 0.5, 0.3333, 0.2343], ["C", 0.6667, 0.6667, 0.2343], ["C", 0.8333, 0.0, 0.2343], ["C", 0.6667, 0.1667, 0.2343], ["C", 0.8333, 0.5, 0.2343], ["C", 0.0, 0.8333, 0.2343], ["C", 0.0, 0.3333, 0.2343], ["H", 0.1667, 0.6667, 0.2577], ["H", 0.3333, 0.0, 0.2577], ["H", 0.1667, 0.1667, 0.2577], ["H", 0.3333, 0.5, 0.2577], ["H", 0.5, 0.8333, 0.2577], ["H", 0.5, 0.3333, 0.2577], ["H", 0.6667, 0.6667, 0.2577], ["H", 0.8333, 0.0, 0.2577], ["H", 0.6667, 0.1667, 0.2577], ["H", 0.8333, 0.5, 0.2577], ["H", 0.0, 0.8333, 0.2577], ["H", 0.0, 0.3333, 0.2577], ["Al", 0.55, 0.1919, 0.7623], ["O", 0.4413, 0.0403, 0.836], ["O", 0.7575, 0.6663, 0.75], ["Al", 0.1475, 0.6122, 0.8491], ["O", 0.2537, 0.7198, 0.7343], ["O", 0.4698, 0.6219, 0.7428], ["O", 0.7044, 0.8582, 0.7736], ["O", 0.5211, 0.0158, 0.6357], ["O", 0.1455, 0.4383, 0.8525], ["Al", 0.0273, 0.1392, 0.7154], ["O", 0.259, 0.5485, 0.9058], ["O", 0.4432, 0.0959, 0.7327], ["Al", 0.6059, 0.9295, 0.7889], ["Al", 0.0198, 0.9902, 0.8294], ["Al", 0.9154, 0.7079, 0.8751], ["Al", 0.5821, 0.498, 0.838], ["O", 0.7028, 0.1928, 0.9183], ["O", 0.6565, 0.3187, 0.6367], ["O", 0.8364, 0.5945, 0.7952], ["Al", 0.2326, 0.7165, 0.7763], ["Al", 0.7503, 0.724, 0.7869], ["In", 0.8413, 0.3387, 0.716], ["Al", 0.3125, 0.1167, 0.7057], ["O", 0.4099, 0.1272, 0.9071], ["O", 0.9984, 0.3038, 0.9177], ["O", 0.3387, 0.3526, 0.9157], ["In", 0.1656, 0.4554, 0.6653], ["O", 0.1024, 0.0317, 0.9188], ["O", 0.1677, 0.8269, 0.6341], ["O", 0.6871, 0.3606, 0.9648], ["O", 0.4481, 0.4923, 0.8643], ["O", 0.5762, 0.5859, 0.805], ["O", 0.0086, 0.5093, 0.6369], ["Al", 0.2731, 0.1664, 0.9058], ["O", 0.202, 0.0728, 0.8195], ["O", 0.8712, 0.966, 0.7052], ["O", 0.3479, 0.6542, 0.6348], ["In", 0.9748, 0.0488, 0.8849], ["O", 0.6943, 0.3511, 0.7486], ["Al", 0.0142, 0.8729, 0.9426], ["O", 0.6469, 0.682, 0.6834], ["O", 0.1368, 0.6835, 0.814], ["O", 0.0003, 0.016, 0.6354], ["O", 0.5068, 0.0304, 0.9627], ["O", 0.0381, 0.4898, 0.6939], ["O", 0.7893, 0.4747, 0.6861], ["O", 0.5023, 0.5146, 0.9665], ["Al", 0.8535, 0.3143, 0.8963], ["O", 0.1507, 0.8397, 0.7726], ["Al", 0.9906, 0.2857, 0.837], ["Al", 0.9367, 0.5852, 0.6628], ["Al", 0.5089, 0.0157, 0.7066], ["O", 0.0121, 0.6246, 0.8665], ["O", 0.5377, 0.8725, 0.7158], ["O", 0.0583, 0.7357, 0.6866], ["O", 0.8511, 0.6822, 0.9647], ["O", 0.4085, 0.2897, 0.6916], ["Al", 0.803, 0.5336, 0.7582], ["O", 0.6299, 0.1049, 0.7814], ["O", 0.8374, 0.1777, 0.9662], ["O", 0.1352, 0.3143, 0.9632], ["In", 0.6887, 0.7918, 0.727], ["Al", 0.8021, 0.5685, 0.9333], ["O", 0.5717, 0.7251, 0.9021], ["O", 0.1529, 0.0278, 0.6797], ["Al", 0.5892, 0.5778, 0.8914], ["O", 0.9571, 0.1065, 0.8406], ["O", 0.9784, 0.0013, 0.9653], ["Al", 0.2675, 0.4055, 0.8819], ["In", 0.2029, 0.0733, 0.7727], ["Al", 0.3932, 0.1642, 0.8233], ["Al", 0.3901, 0.6917, 0.7197], ["O", 0.8311, 0.0135, 0.9178], ["O", 0.3614, 0.2107, 0.9631], ["O", 0.4233, 0.2018, 0.7849], ["O", 0.5049, 0.5143, 0.6374], ["O", 0.3628, 0.6038, 0.686], ["O", 0.4105, 0.8128, 0.7935], ["In", 0.3778, 0.4962, 0.7788], ["Al", 0.6697, 0.1669, 0.6516], ["O", 0.9945, 0.4706, 0.9641], ["O", 0.8253, 0.178, 0.636], ["O", 0.9071, 0.738, 0.9133], ["O", 0.3094, 0.1659, 0.6347], ["O", 0.6619, 0.8413, 0.9628], ["In", 0.5894, 0.4367, 0.6723], ["Al", 0.0864, 0.6446, 0.7164], ["O", 0.9745, 0.2503, 0.7383], ["O", 0.1769, 0.3234, 0.6332], ["O", 0.9342, 0.8572, 0.8022], ["O", 0.6552, 0.8216, 0.6367], ["Al", 0.4014, 0.7264, 0.8962], ["O", 0.9364, 0.298, 0.802], ["Al", 0.0162, 0.7402, 0.7995], ["O", 0.6716, 0.1596, 0.6906], ["Al", 0.4332, 0.8733, 0.8321], ["O", 0.1695, 0.1099, 0.7311], ["O", 0.6254, 0.951, 0.828], ["O", 0.1447, 0.8526, 0.9626], ["Al", 0.5129, 0.0687, 0.9252], ["O", 0.8419, 0.2741, 0.8589], ["O", 0.8647, 0.4576, 0.9178], ["Al", 0.5003, 0.6659, 0.657], ["Al", 0.1662, 0.1675, 0.6555], ["In", 0.6772, 0.1794, 0.8272], ["O", 0.3386, 0.7414, 0.8597], ["O", 0.196, 0.2859, 0.7808], ["Al", 0.9665, 0.1501, 0.9448], ["O", 0.9809, 0.8834, 0.8608], ["O", 0.2904, 0.6245, 0.9624], ["O", 0.1017, 0.2434, 0.6837], ["O", 0.193, 0.2132, 0.8747], ["Al", 0.193, 0.8959, 0.6683], ["Al", 0.6496, 0.8798, 0.9269], ["Al", 0.4657, 0.3758, 0.943], ["O", 0.623, 0.4886, 0.9196], ["Al", 0.1555, 0.4746, 0.9416], ["O", 0.1947, 0.5281, 0.7756], ["Al", 0.8145, 0.3207, 0.9481], ["Al", 0.0603, 0.3373, 0.7729], ["O", 0.9604, 0.5528, 0.7434], ["In", 0.8413, 0.8591, 0.6643], ["O", 0.8541, 0.6716, 0.6388], ["O", 0.5528, 0.3219, 0.8347], ["O", 0.7242, 0.6091, 0.8638], ["O", 0.4979, 0.9001, 0.913], ["O", 0.3547, 0.9767, 0.6868]]}, "structure_after_r2scan": {"lattice_angstrom": [[9.228, 5.328, 0.0], [-9.228, 5.328, 0.0], [0.0, 0.0, 45.674]], "sites_fractional": [["Si", 0.0036, 0.5001, 0.6007], ["Si", 0.1704, 0.8332, 0.5991], ["Si", 0.9999, 0.0001, 0.599], ["Si", 0.1692, 0.3302, 0.5977], ["Si", 0.3357, 0.6637, 0.5997], ["Si", 0.3313, 0.165, 0.6], ["Si", 0.5008, 0.4983, 0.6006], ["Si", 0.6646, 0.832, 0.6003], ["Si", 0.5023, 0.0003, 0.6004], ["Si", 0.6648, 0.3296, 0.6002], ["Si", 0.8383, 0.6667, 0.6013], ["Si", 0.8344, 0.168, 0.6005], ["C", 0.1688, 0.6649, 0.5863], ["C", 0.336, 0.0005, 0.5863], ["C", 0.1655, 0.1633, 0.5848], ["C", 0.3359, 0.4981, 0.5856], ["C", 0.5002, 0.8324, 0.5864], ["C", 0.5006, 0.3328, 0.587], ["C", 0.6697, 0.6661, 0.5875], ["C", 0.8319, 0.9989, 0.587], ["C", 0.6682, 0.167, 0.5857], ["C", 0.8343, 0.4987, 0.5877], ["C", 0.0009, 0.8328, 0.5866], ["C", 0.002, 0.3337, 0.5866], ["Si", 0.1672, 0.666, 0.545], ["Si", 0.3341, 0.0003, 0.5451], ["Si", 0.1663, 0.1656, 0.5442], ["Si", 0.3341, 0.4997, 0.5446], ["Si", 0.4999, 0.8333, 0.545], ["Si", 0.5, 0.3332, 0.5452], ["Si", 0.6674, 0.6665, 0.5454], ["Si", 0.8326, 0.9997, 0.5451], ["Si", 0.6668, 0.1668, 0.5449], ["Si", 0.8334, 0.4998, 0.5454], ["Si", 0.9998, 0.8331, 0.545], ["Si", 1.0, 0.3335, 0.545], ["C", 0.1667, 0.5, 0.5312], ["C", 0.3333, 0.8333, 0.5312], ["C", 0.1667, 1.0, 0.5312], ["C", 0.3333, 0.3333, 0.5312], ["C", 0.5, 0.6667, 0.5312], ["C", 0.5, 0.1667, 0.5312], ["C", 0.6667, 0.5, 0.5312], ["C", 0.8333, 0.8333, 0.5312], ["C", 0.6667, 1.0, 0.5312], ["C", 0.8333, 0.3333, 0.5312], ["C", 0.0, 0.6667, 0.5312], ["C", 0.0, 0.1667, 0.5312], ["Si", 0.1667, 0.5, 0.4897], ["Si", 0.3333, 0.8333, 0.4897], ["Si", 0.1667, 1.0, 0.4897], ["Si", 0.3333, 0.3333, 0.4897], ["Si", 0.5, 0.6667, 0.4897], ["Si", 0.5, 0.1667, 0.4897], ["Si", 0.6667, 0.5, 0.4897], ["Si", 0.8333, 0.8333, 0.4897], ["Si", 0.6667, 1.0, 0.4897], ["Si", 0.8333, 0.3333, 0.4897], ["Si", 0.0, 0.6667, 0.4897], ["Si", 0.0, 0.1667, 0.4897], ["C", 0.1667, 0.6667, 0.4759], ["C", 0.3333, 0.0, 0.4759], ["C", 0.1667, 0.1667, 0.4759], ["C", 0.3333, 0.5, 0.4759], ["C", 0.5, 0.8333, 0.4759], ["C", 0.5, 0.3333, 0.4759], ["C", 0.6667, 0.6667, 0.4759], ["C", 0.8333, 0.0, 0.4759], ["C", 0.6667, 0.1667, 0.4759], ["C", 0.8333, 0.5, 0.4759], ["C", 0.0, 0.8333, 0.4759], ["C", 0.0, 0.3333, 0.4759], ["Si", 0.1667, 0.6667, 0.4346], ["Si", 0.3333, 0.0, 0.4346], ["Si", 0.1667, 0.1667, 0.4346], ["Si", 0.3333, 0.5, 0.4346], ["Si", 0.5, 0.8333, 0.4346], ["Si", 0.5, 0.3333, 0.4346], ["Si", 0.6667, 0.6667, 0.4346], ["Si", 0.8333, 0.0, 0.4346], ["Si", 0.6667, 0.1667, 0.4346], ["Si", 0.8333, 0.5, 0.4346], ["Si", 0.0, 0.8333, 0.4346], ["Si", 0.0, 0.3333, 0.4346], ["C", 1.0, 0.5, 0.421], ["C", 0.1667, 0.8333, 0.421], ["C", 0.0, 0.0, 0.421], ["C", 0.1667, 0.3333, 0.421], ["C", 0.3333, 0.6667, 0.421], ["C", 0.3333, 0.1667, 0.421], ["C", 0.5, 0.5, 0.421], ["C", 0.6667, 0.8333, 0.421], ["C", 0.5, 1.0, 0.421], ["C", 0.6667, 0.3333, 0.421], ["C", 0.8333, 0.6667, 0.421], ["C", 0.8333, 0.1667, 0.421], ["Si", 1.0, 0.5, 0.3795], ["Si", 0.1667, 0.8333, 0.3795], ["Si", 0.0, 0.0, 0.3795], ["Si", 0.1667, 0.3333, 0.3795], ["Si", 0.3333, 0.6667, 0.3795], ["Si", 0.3333, 0.1667, 0.3795], ["Si", 0.5, 0.5, 0.3795], ["Si", 0.6667, 0.8333, 0.3795], ["Si", 0.5, 1.0, 0.3795], ["Si", 0.6667, 0.3333, 0.3795], ["Si", 0.8333, 0.6667, 0.3795], ["Si", 0.8333, 0.1667, 0.3795], ["C", 0.1667, 0.6667, 0.3657], ["C", 0.3333, 0.0, 0.3657], ["C", 0.1667, 0.1667, 0.3657], ["C", 0.3333, 0.5, 0.3657], ["C", 0.5, 0.8333, 0.3657], ["C", 0.5, 0.3333, 0.3657], ["C", 0.6667, 0.6667, 0.3657], ["C", 0.8333, 0.0, 0.3657], ["C", 0.6667, 0.1667, 0.3657], ["C", 0.8333, 0.5, 0.3657], ["C", 0.0, 0.8333, 0.3657], ["C", 0.0, 0.3333, 0.3657], ["H", 0.1667, 0.6667, 0.3423], ["H", 0.3333, 0.0, 0.3423], ["H", 0.1667, 0.1667, 0.3423], ["H", 0.3333, 0.5, 0.3423], ["H", 0.5, 0.8333, 0.3423], ["H", 0.5, 0.3333, 0.3423], ["H", 0.6667, 0.6667, 0.3423], ["H", 0.8333, 0.0, 0.3423], ["H", 0.6667, 0.1667, 0.3423], ["H", 0.8333, 0.5, 0.3423], ["H", 0.0, 0.8333, 0.3423], ["H", 0.0, 0.3333, 0.3423], ["Si", 0.0006, 0.4975, 0.0004], ["Si", 0.163, 0.836, 0.9983], ["Si", 0.9959, 0.9992, 0.0015], ["Si", 0.1624, 0.3285, 0.0005], ["Si", 0.3242, 0.6589, 0.9974], ["Si", 0.3382, 0.1723, 0.9985], ["Si", 0.4987, 0.5031, 0.0014], ["Si", 0.6621, 0.8324, 0.9985], ["Si", 0.4979, 0.0027, 0.9978], ["Si", 0.6688, 0.3392, 0.0011], ["Si", 0.8337, 0.6687, 0.0011], ["Si", 0.8309, 0.1658, 0.0031], ["C", 0.1642, 0.6682, 0.0124], ["C", 0.3319, 0.0016, 0.0122], ["C", 0.1667, 0.1652, 0.0131], ["C", 0.3285, 0.4974, 0.0137], ["C", 0.494, 0.8311, 0.0112], ["C", 0.5018, 0.3364, 0.0143], ["C", 0.6669, 0.6696, 0.0138], ["C", 0.829, 0.9983, 0.0143], ["C", 0.6646, 0.1684, 0.0137], ["C", 0.8361, 0.5026, 0.0141], ["C", 0.9985, 0.8348, 0.0143], ["C", 0.9993, 0.3323, 0.0151], ["Si", 0.1665, 0.6673, 0.0543], ["Si", 0.333, 0.0001, 0.0541], ["Si", 0.1672, 0.1665, 0.0549], ["Si", 0.332, 0.4995, 0.0549], ["Si", 0.4981, 0.8324, 0.0538], ["Si", 0.5003, 0.3334, 0.0552], ["Si", 0.6668, 0.6676, 0.055], ["Si", 0.8321, 0.999, 0.0554], ["Si", 0.6656, 0.1667, 0.0551], ["Si", 0.8342, 0.5006, 0.0553], ["Si", 1.0, 0.8337, 0.0553], ["Si", 0.0004, 0.3336, 0.0558], ["C", 0.1667, 0.5, 0.0688], ["C", 0.3333, 0.8333, 0.0688], ["C", 0.1667, 1.0, 0.0688], ["C", 0.3333, 0.3333, 0.0688], ["C", 0.5, 0.6667, 0.0688], ["C", 0.5, 0.1667, 0.0688], ["C", 0.6667, 0.5, 0.0688], ["C", 0.8333, 0.8333, 0.0688], ["C", 0.6667, 1.0, 0.0688], ["C", 0.8333, 0.3333, 0.0688], ["C", 0.0, 0.6667, 0.0688], ["C", 0.0, 0.1667, 0.0688], ["Si", 0.1667, 0.5, 0.1103], ["Si", 0.3333, 0.8333, 0.1103], ["Si", 0.1667, 1.0, 0.1103], ["Si", 0.3333, 0.3333, 0.1103], ["Si", 0.5, 0.6667, 0.1103], ["Si", 0.5, 0.1667, 0.1103], ["Si", 0.6667, 0.5, 0.1103], ["Si", 0.8333, 0.8333, 0.1103], ["Si", 0.6667, 1.0, 0.1103], ["Si", 0.8333, 0.3333, 0.1103], ["Si", 0.0, 0.6667, 0.1103], ["Si", 0.0, 0.1667, 0.1103], ["C", 0.1667, 0.6667, 0.1241], ["C", 0.3333, 0.0, 0.1241], ["C", 0.1667, 0.1667, 0.1241], ["C", 0.3333, 0.5, 0.1241], ["C", 0.5, 0.8333, 0.1241], ["C", 0.5, 0.3333, 0.1241], ["C", 0.6667, 0.6667, 0.1241], ["C", 0.8333, 0.0, 0.1241], ["C", 0.6667, 0.1667, 0.1241], ["C", 0.8333, 0.5, 0.1241], ["C", 0.0, 0.8333, 0.1241], ["C", 0.0, 0.3333, 0.1241], ["Si", 0.1667, 0.6667, 0.1654], ["Si", 0.3333, 0.0, 0.1654], ["Si", 0.1667, 0.1667, 0.1654], ["Si", 0.3333, 0.5, 0.1654], ["Si", 0.5, 0.8333, 0.1654], ["Si", 0.5, 0.3333, 0.1654], ["Si", 0.6667, 0.6667, 0.1654], ["Si", 0.8333, 0.0, 0.1654], ["Si", 0.6667, 0.1667, 0.1654], ["Si", 0.8333, 0.5, 0.1654], ["Si", 0.0, 0.8333, 0.1654], ["Si", 0.0, 0.3333, 0.1654], ["C", 1.0, 0.5, 0.179], ["C", 0.1667, 0.8333, 0.179], ["C", 0.0, 0.0, 0.179], ["C", 0.1667, 0.3333, 0.179], ["C", 0.3333, 0.6667, 0.179], ["C", 0.3333, 0.1667, 0.179], ["C", 0.5, 0.5, 0.179], ["C", 0.6667, 0.8333, 0.179], ["C", 0.5, 1.0, 0.179], ["C", 0.6667, 0.3333, 0.179], ["C", 0.8333, 0.6667, 0.179], ["C", 0.8333, 0.1667, 0.179], ["Si", 1.0, 0.5, 0.2205], ["Si", 0.1667, 0.8333, 0.2205], ["Si", 0.0, 0.0, 0.2205], ["Si", 0.1667, 0.3333, 0.2205], ["Si", 0.3333, 0.6667, 0.2205], ["Si", 0.3333, 0.1667, 0.2205], ["Si", 0.5, 0.5, 0.2205], ["Si", 0.6667, 0.8333, 0.2205], ["Si", 0.5, 1.0, 0.2205], ["Si", 0.6667, 0.3333, 0.2205], ["Si", 0.8333, 0.6667, 0.2205], ["Si", 0.8333, 0.1667, 0.2205], ["C", 0.1667, 0.6667, 0.2343], ["C", 0.3333, 0.0, 0.2343], ["C", 0.1667, 0.1667, 0.2343], ["C", 0.3333, 0.5, 0.2343], ["C", 0.5, 0.8333, 0.2343], ["C", 0.5, 0.3333, 0.2343], ["C", 0.6667, 0.6667, 0.2343], ["C", 0.8333, 0.0, 0.2343], ["C", 0.6667, 0.1667, 0.2343], ["C", 0.8333, 0.5, 0.2343], ["C", 0.0, 0.8333, 0.2343], ["C", 0.0, 0.3333, 0.2343], ["H", 0.1667, 0.6667, 0.2577], ["H", 0.3333, 0.0, 0.2577], ["H", 0.1667, 0.1667, 0.2577], ["H", 0.3333, 0.5, 0.2577], ["H", 0.5, 0.8333, 0.2577], ["H", 0.5, 0.3333, 0.2577], ["H", 0.6667, 0.6667, 0.2577], ["H", 0.8333, 0.0, 0.2577], ["H", 0.6667, 0.1667, 0.2577], ["H", 0.8333, 0.5, 0.2577], ["H", 0.0, 0.8333, 0.2577], ["H", 0.0, 0.3333, 0.2577], ["Al", 0.5559, 0.175, 0.7632], ["O", 0.4356, 0.0169, 0.8368], ["O", 0.7594, 0.6487, 0.7505], ["Al", 0.1485, 0.5902, 0.8499], ["O", 0.2594, 0.7068, 0.7349], ["O", 0.4764, 0.6095, 0.7425], ["O", 0.7079, 0.8408, 0.7748], ["O", 0.5206, 0.0129, 0.6357], ["O", 0.1452, 0.4164, 0.8536], ["Al", 0.035, 0.1268, 0.7155], ["O", 0.2616, 0.5339, 0.9065], ["O", 0.4492, 0.0799, 0.7335], ["Al", 0.6111, 0.9138, 0.7905], ["Al", 0.0196, 0.9695, 0.8296], ["Al", 0.9164, 0.6857, 0.8762], ["Al", 0.5832, 0.4772, 0.8386], ["O", 0.7032, 0.1806, 0.9183], ["O", 0.6578, 0.3153, 0.6368], ["O", 0.8396, 0.5762, 0.7955], ["Al", 0.2375, 0.6986, 0.7768], ["Al", 0.7533, 0.705, 0.7876], ["In", 0.847, 0.3269, 0.7155], ["Al", 0.3205, 0.1069, 0.7057], ["O", 0.4105, 0.1102, 0.9065], ["O", 0.9961, 0.2962, 0.9186], ["O", 0.3321, 0.3323, 0.9162], ["In", 0.1688, 0.4473, 0.6652], ["O", 0.1036, 0.0039, 0.9181], ["O", 0.1672, 0.8234, 0.634], ["O", 0.6943, 0.3613, 0.9646], ["O", 0.4497, 0.4738, 0.8648], ["O", 0.5788, 0.5649, 0.8053], ["O", 0.009, 0.5055, 0.6372], ["Al", 0.272, 0.1465, 0.9066], ["O", 0.2015, 0.0563, 0.8195], ["O", 0.878, 0.9524, 0.7055], ["O", 0.3484, 0.6499, 0.6351], ["In", 0.9751, 0.0232, 0.8855], ["O", 0.7014, 0.3337, 0.7493], ["Al", 0.0088, 0.855, 0.9436], ["O", 0.6499, 0.6747, 0.6834], ["O", 0.1387, 0.6614, 0.8146], ["O", 0.0011, 0.0095, 0.6356], ["O", 0.5076, 0.0237, 0.9629], ["O", 0.0473, 0.4724, 0.6961], ["O", 0.7967, 0.4695, 0.686], ["O", 0.4996, 0.5079, 0.9665], ["Al", 0.8534, 0.303, 0.8962], ["O", 0.1579, 0.824, 0.7741], ["Al", 0.9911, 0.2635, 0.8375], ["Al", 0.9367, 0.5839, 0.6617], ["Al", 0.5152, 0.0043, 0.7068], ["O", 0.0141, 0.603, 0.8675], ["O", 0.5454, 0.8624, 0.7164], ["O", 0.0665, 0.7227, 0.6864], ["O", 0.8502, 0.6776, 0.9649], ["O", 0.4274, 0.2839, 0.6946], ["Al", 0.807, 0.5172, 0.7585], ["O", 0.6339, 0.0894, 0.7835], ["O", 0.8368, 0.1711, 0.9665], ["O", 0.1352, 0.3091, 0.9637], ["In", 0.6956, 0.778, 0.7274], ["Al", 0.7947, 0.5502, 0.9352], ["O", 0.5756, 0.7128, 0.9021], ["O", 0.1633, 0.0214, 0.6793], ["Al", 0.5928, 0.565, 0.8914], ["O", 0.9552, 0.0836, 0.8414], ["O", 0.9822, 0.9972, 0.9649], ["Al", 0.2672, 0.3863, 0.8827], ["In", 0.2082, 0.0562, 0.7727], ["Al", 0.3911, 0.1433, 0.824], ["Al", 0.3969, 0.6814, 0.7199], ["O", 0.8344, 0.0035, 0.9179], ["O", 0.3624, 0.2028, 0.9633], ["O", 0.4273, 0.1815, 0.7858], ["O", 0.5058, 0.5088, 0.6374], ["O", 0.367, 0.596, 0.6861], ["O", 0.4149, 0.7948, 0.7943], ["In", 0.3854, 0.4801, 0.7778], ["Al", 0.6705, 0.1623, 0.6513], ["O", 0.994, 0.4658, 0.964], ["O", 0.8259, 0.1738, 0.636], ["O", 0.9009, 0.719, 0.9138], ["O", 0.3148, 0.1678, 0.6349], ["O", 0.6629, 0.8351, 0.9631], ["In", 0.5944, 0.4299, 0.6716], ["Al", 0.0926, 0.631, 0.7165], ["O", 0.9795, 0.2329, 0.7387], ["O", 0.1731, 0.3147, 0.6333], ["O", 0.9367, 0.8378, 0.8022], ["O", 0.6547, 0.8183, 0.637], ["Al", 0.4036, 0.7114, 0.897], ["O", 0.9481, 0.2804, 0.8021], ["Al", 0.0198, 0.7208, 0.8], ["O", 0.6756, 0.1499, 0.6904], ["Al", 0.4315, 0.852, 0.8327], ["O", 0.1749, 0.0926, 0.731], ["O", 0.6245, 0.9337, 0.8296], ["O", 0.1436, 0.8416, 0.9631], ["Al", 0.5143, 0.0556, 0.9254], ["O", 0.8419, 0.2575, 0.8589], ["O", 0.8599, 0.4455, 0.9173], ["Al", 0.5015, 0.6595, 0.6567], ["Al", 0.1657, 0.1569, 0.655], ["In", 0.6698, 0.1588, 0.8295], ["O", 0.3388, 0.7207, 0.8603], ["O", 0.2065, 0.2706, 0.7797], ["Al", 0.9648, 0.1435, 0.9453], ["O", 0.9817, 0.8595, 0.8606], ["O", 0.2899, 0.6203, 0.9625], ["O", 0.1107, 0.2339, 0.6842], ["O", 0.1912, 0.1935, 0.8754], ["Al", 0.1989, 0.8857, 0.6686], ["Al", 0.6525, 0.8685, 0.9269], ["Al", 0.4603, 0.3671, 0.9436], ["O", 0.6177, 0.4739, 0.9202], ["Al", 0.1558, 0.4679, 0.9423], ["O", 0.2028, 0.5119, 0.7755], ["Al", 0.8169, 0.3128, 0.9479], ["Al", 0.0684, 0.3208, 0.7729], ["O", 0.9662, 0.5435, 0.7435], ["In", 0.8392, 0.8528, 0.6635], ["O", 0.8537, 0.6689, 0.6387], ["O", 0.5542, 0.3001, 0.8356], ["O", 0.7257, 0.5889, 0.8641], ["O", 0.4995, 0.8861, 0.9133], ["O", 0.3598, 0.9641, 0.6874]]}, "definitions": "The barrier for holes is the channel's valence edge less the insulator's, and that for electrons is the insulator's conduction edge less the channel's. By our own rule, the glass's valence edge passes over one filled level for every 20 anions, which in oxides usually puts it 0.2 to 0.7 eV under the highest, and with nitrogen can put it further. Its conduction edge passes over up to as many empty levels that are spread over fewer than ten atoms.", "run_times": ["r²SCAN and HSE06 on the channel's crystal (8 atoms): 8 s on 16 vCPUs (Intel Xeon).", "melt, quench and vibrations of the glass with PET-MAD, 6 runs (125 atoms): 2,620 to 3,454 s each on 4 vCPUs (AMD EPYC).", "r²SCAN relaxation of the glass in the DFT code, 6 runs (125 atoms): 129 to 639 s each on 16 vCPUs (AMD EPYC, Intel Xeon).", "levels of the glass in the DFT code, once with HSE06 and twice with dielectric-dependent PBE0, 6 runs (125 atoms): 150 to 293 s each on 16 vCPUs (AMD EPYC, Intel Xeon).", "melt and quench of the insulator on the channel with PET-MAD, 10 runs (295 atoms): 730 to 3,241 s each on 16 vCPUs (AMD EPYC, Intel Xeon).", "r²SCAN relaxation of the stack in the DFT code, 10 runs (391 atoms): 128 to 475 s each on 16 vCPUs (AMD EPYC, Intel Xeon)."]}